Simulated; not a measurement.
{"formula": "Sm2Mn3Sb4S12", "space_group": "P-1", "property": "relaxed structure and ground state", "method": {"name": "r²SCAN0", "program": "our DFT code", "in_general": "The crystal is relaxed with density functional theory in our DFT code, a plane-wave PAW code, using r²SCAN0, a hybrid of r²SCAN with a quarter of exact exchange, with spin. DFT starts from a learned potential's guess (PET-MAD or PET-OMat) where that lies near the starting structure, and from the starting structure too where the guess goes far. A few collinear magnetic orders are tried wherever a moment survives, and the relaxation keeps the starting symmetry unless such an order lowers it. All this is at 0 K, for perfectly ordered crystals, without zero-point energy, spin–orbit coupling, a Hubbard U or long-range dispersion forces. Here r²SCAN relaxes each crystal first and searches its magnetic orders. r²SCAN0 then relaxes it again on a coarser k-mesh, and its energy is corrected to the usual mesh by the change that r²SCAN shows between the two. In HSE06, where we tested it, that leaves an error of about 2 meV per atom in an insulator, and up to 20 in a metal. Where both functionals give a crystal no moments and a gap of over 0.15 eV, and r²SCAN shows that the coarser mesh displaces its structure, that is corrected in the same way.", "caveats": ["Sm's empty 4f level may really lie below the conduction band, and narrow the gap.", "Holding 4f in the core can leave false steps in formation energy against La and Lu, which keep it in the valence. We haven't measured them in r²SCAN0. A frozen 4f shell overstates the lanthanides' contraction. In our r²SCAN tests against measured cells, insulators' volumes were typically 2% too large with Pr or Nd and 1 to 2% too small with Dy to Tm, against 0.5% too large with Y, La or Lu.", "Our PAW files hold the 4f electrons of Sm in the core, as those of a trivalent ion, so its 4f moments and levels are left out unless a method treats that shell by name."]}, "notes": ["Sm is calculated as trivalent, with its 4f electrons held in the core, so their moment and levels are left out. Its PAW file is pslibrary's, regenerated by Quantum ESPRESSO 7.5's atomic code with an added f projector that was set by agreement with VASP."], "structure": {"cell": {"a": 3.915, "b": 10.215, "c": 12.144, "alpha": 83.22, "beta": 81.83, "gamma": 79.2}, "sites": [["Sm", "2i", 0.226, 0.653, 0.8611], ["Mn", "1a", 0, 0, 0], ["Mn", "2i", 0.2224, 0.9937, 0.6198], ["Sb", "2i", 0.2112, 0.3345, 0.4469], ["Sb", "2i", 0.4908, 0.7332, 0.1772], ["S", "2i", 0.0533, 0.0895, 0.805], ["S", "2i", 0.1818, 0.5562, 0.1008], ["S", "2i", 0.2918, 0.1987, 0.2875], ["S", "2i", 0.3298, 0.8598, 0.4572], ["S", "2i", 0.3701, 0.5298, 0.6535], ["S", "2i", 0.4122, 0.1846, 0.0239]], "relaxed_in": "r²SCAN0", "starting_structure": "a measured one from the Crystallography Open Database", "before_relaxation": {"space_group": "C2/m", "cell": {"a": 19.878, "b": 3.903, "c": 14.875, "beta": 126.63}, "sites": [["Sm", "4i", 0.24, 0, 0.1333], ["Mn", "2a", 0, 0, 0], ["Mn", "4i", 0.1987, 0, 0.3779], ["Sb", "4i", 0.1056, 0, 0.551], ["Sb", "4i", 0.4627, 0, 0.1893], ["S", "4i", 0.0561, 0, 0.1966], ["S", "4i", 0.1702, 0, 0.8946], ["S", "4i", 0.2549, 0, 0.7081], ["S", "4i", 0.348, 0, 0.5503], ["S", "4i", 0.3959, 0, 0.9754], ["S", "4i", 0.4107, 0, 0.346]]}}, "values": {"volume_Å3_per_atom": 22.39, "density_g_per_cm3": 4.72, "band_gap_eV": 2.72, "least_direct_gap_eV": 2.95, "magnetic_order_without_4f_moments": "antiferromagnetic", "net_spin_moment_without_4f_moments_μB_per_formula_unit": 0.0, "largest_atomic_spin_moment_without_4f_moments_μB": 4.43}, "measured": ["The calculation began from the structure of COD 4316011 (Zhao et al., Inorganic Chemistry, 2010, doi:10.1021/ic9025206)."], "notes_on_the_results": {"notes": ["Relaxed Sm₂Mn₃Sb₄S₁₂: space group P-1, 21 atoms in the primitive cell, 22.39 Å³ per atom, 4.72 g/cm³", "The crystal began in space group C2/m with 21 atoms in the primitive cell, and lost some of that symmetry.", "Neighbours: Sm has 8 S at 2.86 to 2.99 Å. Mn1 has 6 S (2 at 2.43, 2 at 2.69 and 2 at 2.76 Å) [MnS₆ octahedron, uneven bonds, angles 84 to 96°]. Mn2 has 6 S (5 at 2.48 to 2.73 and 1 at 3.08 Å) [MnS₆ octahedron, uneven bonds, angles 83 to 99°]. Sb1 has 5 S (4 at 2.45 to 2.79 and 1 at 3.18 Å) [1 more S at 3.57 Å]. Sb2 has 6 S at 2.49 to 3.19 Å [1 more S at 3.71 Å]. S1 has 2 Mn at 2.43 and 2.51 Å and 2 Sb at 2.53 and 2.81 Å. S2 has 2 Sb at 2.67 and 3.05 Å and 3 Sm (1 at 2.86, 1 at 2.89 and 1 at 2.95 Å). S3 has 1 Sb at 2.46 Å, 2 Mn at 2.73 and 3.08 Å and 2 Sm at 2.93 and 2.98 Å. S4 has 3 Mn (1 at 2.48, 1 at 2.53 and 1 at 2.61 Å) and 2 Sb at 2.69 and 3.18 Å. S5 has 3 Sb (1 at 2.45, 1 at 2.79 and 1 at 3.19 Å) and 1 Sm at 2.89 Å. S6 has 1 Sb at 2.49 Å, 2 Mn at 2.69 and 2.76 Å and 2 Sm at 2.95 and 2.99 Å. The shortest Mn–Mn distance is 3.38 Å, Mn–Sb 3.68 Å, Sb–Sb 3.76 Å, Sm–Sm 3.91 Å and Sm–Sb 3.96 Å.", "Formation energy: −1.130 eV per atom, from rhombohedral Sm (space group R-3m), antiferromagnetic δ-Mn (space group Im-3m, not its usual form), rhombohedral Sb (space group R-3m) and orthorhombic S₈ (space group Fddd).", "Holding 4f in the core can leave false steps in formation energy against La and Lu, which keep it in the valence. We haven't measured them in r²SCAN0. A frozen 4f shell overstates the lanthanides' contraction. In our r²SCAN tests against measured cells, insulators' volumes were typically 2% too large with Pr or Nd and 1 to 2% too small with Dy to Tm, against 0.5% too large with Y, La or Lu. Sm's empty 4f level may really lie below the conduction band, and narrow the gap.", "Magnetism: antiferromagnetic, with no net moment. Spins are opposed in all of the Mn2–Mn2 pairs at 3.38 Å and in none at 3.58 Å. The spins form alternating (−1 1 2) layers, 2.8 Å apart. The moments within atomic spheres, whose radii are about 0.4 of each atom's shortest bond and so grow with it, are Mn1 ±4.40, Mn2 ±4.43 μB. Sm's 4f moment is left out, since its 4f electrons are held in the core. r²SCAN searched the magnetic orders from 11 collinear starts, and its best with opposed spins was then relaxed in r²SCAN0, as were parallel spins. In r²SCAN0 it lies 27 meV per Mn below them. In r²SCAN itself, the best order with opposed spins lies 37 meV per Mn below parallel spins.", "r²SCAN had relaxed the crystal to 22.11 Å³ per atom.", "Band gap (r²SCAN0): 2.72 eV, indirect. The least direct gap is 2.95 eV. That is in the zone of the magnetic cell, which is twice as large as the crystal's primitive cell and folds its bands. On this structure r²SCAN's gap is 1.36 eV, and its least direct gap is 1.52 eV."]}, "run_times": {"this_calculation": ["The learned potential PET-OMat, first guess at the structure, which DFT may not use (21 atoms): 16 s on 4 vCPUs (AMD EPYC).", "Our DFT code, r²SCAN single point, 2 runs (21 atoms, spin-polarised): 13 s (12 k-points) and 43 s (24 k-points) on 4 vCPUs (AMD EPYC).", "Our DFT code, r²SCAN single point, 19 runs (spin-polarised): from 7 s (21 atoms, 40 k-points, light settings) to 1.9 min (42 atoms, 48 k-points) on 16 vCPUs, summing to 9.2 min.", "Our DFT code, r²SCAN relaxation, 2 runs (spin-polarised): 26 s (21 atoms, 48 k-points, 7 steps) and 60 s (42 atoms, 12 k-points, 10 steps) on 16 vCPUs (Intel Xeon).", "Our DFT code, r²SCAN0 single point, 2 runs (42 atoms, 6 k-points, spin-polarised): 8.6 to 9.2 min each on 32 vCPUs.", "Our DFT code, r²SCAN0 single point, 2 runs (21 atoms, 12 k-points, spin-polarised): 3.5 to 3.8 min each on 16 vCPUs.", "Our DFT code, PBEsol+U single point, 2 runs (spin-polarised): 16 s (21 atoms, 12 k-points) and 26 s (42 atoms, 4 k-points) on 4 vCPUs (AMD EPYC).", "Our DFT code, r²SCAN0 relaxation (42 atoms, 6 k-points, spin-polarised, 16 steps): 73 min on 32 vCPUs (AMD EPYC).", "Our DFT code, r²SCAN0 relaxation (21 atoms, 12 k-points, spin-polarised, 8 steps): 28 min on 16 vCPUs (AMD EPYC).", "Our DFT code, r²SCAN single point with band energies, 4 runs (42 atoms, 48 k-points, spin-polarised): from 84 s (bands at 51 k-points) to 3.2 min (bands at 30 k-points) on 16 vCPUs, summing to 8.7 min.", "Our DFT code, r²SCAN0 single point with band energies (42 atoms, 6 k-points, bands at 2 k-points, spin-polarised): 7.5 min on 32 vCPUs (AMD EPYC).", "Together these used 67 vCPU-hours."]}}